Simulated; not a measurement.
{"formula": "Sr2MoO5", "space_group": "P1", "property": "Seebeck coefficient against doping and temperature", "of": {"carriers": "electrons"}, "method": {"name": "Boltzmann equation at a constant relaxation time, on HSE06's bands with spin–orbit coupling, as our own script fitted them to its levels and r²SCAN's", "program": "The DFT code and BoltzTraP2 26.3.1", "known_error": "In our only tests with gaps over 1 eV in r²SCAN, on three oxides and TiCoSb, whose gaps reach 2.2 eV, it fell short of all 14 measured coefficients, typically by a third. Our checks add no k-points between the lines that a note describes, so a value can occasionally be off by several times what they show, above all where many bands cross near an edge, as in a supercell."}, "notes": ["Each mass is that of one parabolic band with as many electrons and the same conductivity or Seebeck coefficient.", "While one sign of carrier conducts, the coefficient depends on how the relaxation time changes with energy, and not on its length. The second set of values has scattering in proportion to the density of states, which in doped crystals missed measurements by more, nearly always falling short, and sometimes had the wrong sign.", "Doping only moves the Fermi level in the static crystal's bands, which is crude at 10²¹ per cm³. Phonon drag and polarons are left out, and whether the crystal can be so doped or so heated isn't calculated.", "The remaining notes are on the crystal's structure and ground state.", "The gap in r²SCAN is typically 20 to 30% too narrow, by our tests."], "caution": "Some of these results are doubtful; see the notes after them.", "structure": {"cell": {"a": 4.094, "b": 11.025, "c": 11.653, "alpha": 90.01, "beta": 90.03, "gamma": 90.13}, "sites": [["Sr", "1a", 0, 0, 0], ["Sr", "1a", 0.0018, 0.4998, 0.9296], ["Sr", "1a", 0.0087, 0.0083, 0.6485], ["Sr", "1a", 0.4815, 0.2941, 0.5], ["Sr", "1a", 0.4857, 0.2852, 0.1486], ["Sr", "1a", 0.4863, 0.7937, 0.43], ["Sr", "1a", 0.4991, 0.7855, 0.7813], ["Sr", "1a", 0.9906, 0.5084, 0.2809], ["Mo", "1a", 0.4266, 0.7272, 0.0953], ["Mo", "1a", 0.5748, 0.2271, 0.8344], ["Mo", "1a", 0.9138, 0.0664, 0.3347], ["Mo", "1a", 0.9155, 0.5668, 0.5953], ["O", "1a", 0.001, 0.8996, 0.8266], ["O", "1a", 0.0043, 0.2211, 0.8363], ["O", "1a", 0.4843, 0.0722, 0.3364], ["O", "1a", 0.486, 0.5731, 0.5936], ["O", "1a", 0.4944, 0.3943, 0.3265], ["O", "1a", 0.4941, 0.1672, 0.6947], ["O", "1a", 0.4956, 0.1366, 0.9606], ["O", "1a", 0.5008, 0.8846, 0.0755], ["O", "1a", 0.5019, 0.3845, 0.8539], ["O", "1a", 0.5049, 0.6365, 0.9692], ["O", "1a", 0.5056, 0.6674, 0.235], ["O", "1a", 0.507, 0.8942, 0.6032], ["O", "1a", 0.9861, 0.4092, 0.5759], ["O", "1a", 0.9912, 0.3993, 0.1029], ["O", "1a", 0.9888, 0.9092, 0.3545], ["O", "1a", 0.9917, 0.1572, 0.4608], ["O", "1a", 0.9939, 0.6569, 0.4688], ["O", "1a", 0.9969, 0.7211, 0.0933], ["O", "1a", 0.9951, 0.1265, 0.1951], ["O", "1a", 0.9984, 0.6268, 0.7348]], "relaxed_in": "r²SCAN", "starting_structure": "a calculated one from the Alexandria database"}, "values": {"net_doping_per_cm3": [1e+18, 1e+19, 1e+20, 1e+21], "seebeck_coefficient_microvolt_per_K": {"300 K": [-705, -507, -310, -124], "600 K": [-776, -578, -380, -186], "900 K": [-817, -619, -420, -225]}, "seebeck_coefficient_with_scattering_by_density_of_states_microvolt_per_K": {"300 K": [-676, -478, -282, -108], "600 K": [-756, -557, -360, -169], "900 K": [-796, -597, -399, -204]}, "seebeck_coefficient_by_axis_microvolt_per_K": {"best conducting": {"300 K": [-712, -514, -316, -129], "600 K": [-782, -583, -385, -190], "900 K": [-822, -623, -425, -229]}, "second": {"300 K": [-659, -460, -262, -67], "600 K": [-710, -512, -313, -113], "900 K": [-740, -542, -343, -142]}, "third": {"300 K": [-659, -461, -264, -100], "600 K": [-744, -545, -348, -161], "900 K": [-782, -584, -386, -190]}}, "conductivity_over_relaxation_time_1e18_per_ohm_m_s": {"300 K": [0.0066, 0.066, 0.66, 6.0], "600 K": [0.0058, 0.058, 0.58, 5.5], "900 K": [0.0053, 0.053, 0.53, 5.1]}, "conductivity_over_relaxation_time_by_axis_1e18_per_ohm_m_s": {"best conducting": {"300 K": [0.017, 0.17, 1.7, 16], "600 K": [0.016, 0.16, 1.6, 15], "900 K": [0.015, 0.15, 1.5, 15]}, "second": {"300 K": [0.0019, 0.019, 0.18, 1.2], "600 K": [0.001, 0.01, 0.1, 0.77], "900 K": [0.00068, 0.0068, 0.067, 0.54]}, "third": {"300 K": [0.00074, 0.0074, 0.07, 0.46], "600 K": [0.00048, 0.0048, 0.047, 0.4], "900 K": [0.00037, 0.0037, 0.037, 0.34]}}, "fermi_level_above_the_conduction_band_bottom_eV": {"300 K": [-0.15, -0.09, -0.03, 0.05], "600 K": [-0.35, -0.24, -0.12, 0.02], "900 K": [-0.57, -0.4, -0.22, -0.02]}, "conductivity_mass_in_electron_masses": {"300 K": [4.3, 4.3, 4.3, 4.7], "600 K": [4.8, 4.8, 4.9, 5.1], "900 K": [5.3, 5.3, 5.3, 5.5]}, "seebeck_mass_in_electron_masses": {"300 K": [5.2, 5.2, 5.1, 4.7], "600 K": [4.5, 4.5, 4.4, 4.2], "900 K": [4.1, 4.1, 4.1, 4.0]}, "highest_power_factor_over_relaxation_time_1e10_W_per_m_K2_s": {"300 K": 9.9, "600 K": 19, "900 K": 26}, "doping_at_that_power_factor_per_cm3": {"300 K": 6e+20, "600 K": 1e+21, "900 K": 1e+21}, "seebeck_coefficient_at_that_power_factor_microvolt_per_K": {"300 K": -164, "600 K": -186, "900 K": -225}, "gap_of_these_bands_eV": 3.19}, "ground_state": {"method": "r²SCAN", "program": "dft", "energy_above_hull_meV_per_atom": 69, "magnetic_order": "none"}, "notes_on_the_results": {"notes": ["The bands are r²SCAN's, corrected by a fit to HSE06's own levels at 34 k-points. Near the edges the fit misses a point that is left out of it by about 3 meV, on average.", "The bands have a gap of 3.19 eV, against a gap of 2.16 eV in r²SCAN with spin–orbit coupling.", "Within 0.3 eV of their bottom, the conduction bands have minima at Γ (one valley), at the zone-boundary point k = (0, 0, 0.5) (one valley, 0.03 eV higher), at the zone-boundary point k = (0, 0.5, 0) (one valley, in one spin–orbit branch, 0.04 eV higher), at the zone-boundary point k = (0, 0.5, −0.5) (one valley, 0.07 eV higher) and further off at other points. Here k is in the reciprocal axes of the conventional cell. Valleys with a barrier of under 15 meV between them count as one. Where the coupling parts the spins, a valley that is named for a point may lie beside it. Where two bands cross, the interpolation can make the crossing look like a valley.", "The sums count the calculated bands' states within 1.2 eV of the band edges, with BoltzTraP2's limit on the Fermi function's argument (fd._FD_XMAX) set to 60. For the second set, our script finds the mean squared velocity at each energy in bins of 0.005 meV, on up to eight randomly shifted k-meshes.", "BoltzTraP2 interpolated the bands from 484 k-points that symmetry leaves distinct, and misses further points near the edges by about 1 meV. The crystal's lattice planes lie up to 11.7 Å apart, so each k-point near a band edge was put on a line of 16 across the zone, at right angles to those planes. As a check, the sums were repeated with lines of half as many, and with a Fourier series that is smoother from one line to the next, each time with other random shifts. That changes the given tables of Seebeck coefficients and conductivities by 2% or less, with a coefficient's size taken as at least 86 μV/K and at most 500.", "The values without an axis are for grains of all orientations side by side. In so low a symmetry the axes are the conductivity's principal ones, which are found anew at each doping and temperature. It can conduct under 5% as well along the second and along the third as it does at best, so the coefficient there is of little use.", "The highest power factor is sought among the dopings of 10¹⁷ to 10²¹ per cm³ that give the coefficient the carriers' own sign, and leave the Fermi level within 0.5 eV of the gap. At 600 and 900 K it is still rising at one of those limits."]}, "run_times": {"this_property": ["r²SCAN+SOC single point with band energies, 5 runs (32 atoms, 16 k-points): from 41 s (bands at 13 k-points) to 2.0 min (bands at 42 k-points) on 16 vCPUs, summing to 7.8 min.", "Gaussian-process model of a hybrid's correction to the bands, 3 runs: 1 to 2 s each on 4 vCPUs (AMD EPYC), summing to 5 s.", "HSE06+SOC single point with band energies, 4 runs (32 atoms, 6 k-points, light settings): from 4.5 min (bands at 6 k-points) to 11 min (bands at 9 k-points) on 32 vCPUs (Intel Xeon), summing to 27 min.", "r²SCAN+SOC single point with band energies, 7 runs (32 atoms, 16 k-points): from 1.9 min to 7.8 min (both of those: bands at 58 k-points) on 16 vCPUs (Intel Xeon), summing to 32 min.", "BoltzTraP2, band interpolation and Boltzmann transport, 3 runs (32 atoms, 40 bands): from 19 s (244 irreducible k-points) to 37 s (484 irreducible k-points) on 4 vCPUs (AMD EPYC), summing to 90 s.", "BoltzTraP2, band interpolation and search for valleys (32 atoms, 40 bands, 86 irreducible k-points): 3 s on 4 vCPUs (AMD EPYC).", "Together these used 25 vCPU-hours."]}}